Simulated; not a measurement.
{"formula": "MgZnSe2", "space_group": "P-4m2", "property": "point defect", "of": {"defect": "interstitial Se"}, "method": {"name": "HSE06 supercell at one k-point, with the atoms relaxed from where r²SCAN+rVV10 left them after a search in PBEsol, and corrected for its size, with r²SCAN+rVV10's changes of energy in a larger supercell of 96 atoms", "program": "VASP 6.6.1, with our DFT code for the band gap and the permittivities, and pydefect 0.10.1 for the correction", "known_error": "This sort of defect wasn't checked systematically, but donors' levels deeper than 0.1 eV were 0.3 eV from measured ones on average, and anion vacancies' 0.5 eV; those tests had no larger supercell and no relaxation in the hybrid."}, "notes": ["Charges from +4 to −2 were calculated, in a supercell of 48 atoms whose images lie 10.8 Å apart. There, at one mean-value k-point, away from Γ, VASP relaxed 36 defect structures with PBEsol, and then, with r²SCAN+rVV10, the best at each charge that the defect held. A relaxation stops, often at its first step in the second functional, once it is predicted to gain under 4 meV more in the first or 8 meV in the second, and that gain is counted. One that runs out of steps may have up to 50 meV left. The size correction (after Kumagai and Oba) uses a static permittivity of 7.8 to 8.1 by axis.", "Each charge's spin was chosen in PBEsol, at a k-point that splits degenerate levels, so a higher one may be the true one. Only its likeliest places were calculated, so a lower one may have been missed. Only the nearest neighbours are listed, so longer bonds may be left out.", "The remaining notes are on the crystal's structure and ground state.", "The gap in r²SCAN+rVV10 is typically 20 to 30% too narrow, by our tests."], "caution": "Some of these results are doubtful; see the notes after them.", "values": {"host_band_gap_eV": 2.94, "stable_charges": [2, 0, -2], "further_charges_may_be_stable": true, "transition_levels": [{"charges": "+2/0", "above_valence_band_eV": 0.25, "below_conduction_band_eV": 2.69}, {"charges": "0/-2", "above_valence_band_eV": 2.92, "below_conduction_band_eV": 0.02}]}, "structure": {"cell": {"a": 4.08, "c": 5.817}, "sites": [["Mg", "1a", 0, 0, 0], ["Zn", "1c", 0.5, 0.5, 0.5], ["Se", "2g", 0, 0.5, 0.2629]], "relaxed_in": "r²SCAN+rVV10", "starting_structure": "an ordered model of a disordered alloy, made by putting other elements into a structure from the Materials Project or the Crystallography Open Database and relaxing it with the learned potential PET-OMat"}, "ground_state": {"method": "r²SCAN+rVV10", "program": "our DFT code", "energy_above_hull_meV_per_atom": 30, "magnetic_order": "none"}, "notes_on_the_results": {"notes": ["VASP then relaxed the perfect cell and seven of the defect's structures in HSE06, on the same lattice but without dispersion forces. The perfect cell's atoms moved by up to 0.01 Å, which gained 0.00 eV, and the defect's structures were given the same moves beforehand. The valence-band top is the perfect cell's highest level, moved by r²SCAN's step from its k-point to the true top, and the gap of 2.9 eV is HSE06's by our DFT code.", "With r²SCAN+rVV10, VASP also relaxed the states that are stable or nearly so in a larger supercell, of 96 atoms whose images lie 14.2 Å apart, and corrected them likewise. That changed their energies by +0.04 eV at +3, +0.10 eV at +2, +0.15 eV at +1, +0.16 eV at 0, +0.22 eV at −1 and +0.23 eV at −2. HSE06 wasn't run in that cell, and its energies at those charges are given the same changes.", "As the Fermi level rises through the gap, the defect's charge goes from +2 to 0, then −2. (+2/0) lies 0.25 eV above the valence-band top and 2.69 eV below the conduction-band bottom. It takes more than one electron at once, but there the charge +1 lies 0.03 eV higher, so near that a negative U isn't shown. (0/−2) lies 2.92 eV above the valence-band top and 0.02 eV below the conduction-band bottom. It takes more than one electron at once, but there the charge −1 lies 0.09 eV higher, so near that a negative U isn't shown.", "Counting from the valence-band top, the study from r²SCAN+rVV10's energies, in the same gap, has (+2/+1) at 0.03 eV; (+1/0) at 0.30 eV; (0/−2) at 2.82 eV.", "At a charge of −2, it has 1 Zn at 2.40 Å and 4 Mg at 2.59 to 2.67 Å, and 2 Se atoms have moved 0.7 Å away from it. At a charge of 0, it has 1 Se at 2.38 Å, 1 Zn at 2.42 Å and 2 Mg at 2.66 to 2.70 Å, and one Se atom has moved 1.2 Å away from it. At a charge of +2, it has 2 Se at 2.36 to 2.41 Å and 2 Mg at 2.82 Å, and one Mg atom has moved 1.8 Å away from it.", "At a charge of +4 it can rearrange, but the best such structure that was found misses being stable by 0.78 eV where it comes nearest: it has 3 Se at 2.34 to 2.39 Å, and one Mg atom has moved 2.3 Å away from it.", "The defect's own relaxation in HSE06 gained 0.04 eV at +4, 0.06 eV at +3, 0.11 eV at +2, 0.03 eV at +1, 0.01 eV at 0, 0.01 eV at −1 and 0.02 eV at −2.", "The following capture's numbers are only for information, and aren't settled, since one of its two states isn't counted as stable. At a charge of +2 the defect can capture an electron from the conduction-band bottom, which frees 2.65 eV. The atoms then rearrange, by 24.1 amu^½ Å in mass-weighted distance, and give 1.64 eV to phonons, so the emission peaks at 1.01 eV. Of that relaxation, 0.05 eV is the correction for the cell's size, mostly for the ions' polarisation beyond it. The motion and its forces are only those within the cell. An atom moves by 1.5 Å or more, so that distance is too long if a like site lies nearer. By the forces that set off that motion, the phonons' mean energy is 16 meV, and so the Huang–Rhys factor is 104. That makes the band 0.38 eV wide at half its height in the cold, and 0.70 eV at 300 K. The two states' parabolas cross 0.16 eV up, which is the classical barrier to capture without light. Any error in HSE06's gap passes into these energies. This capture is at the level (+2/+1), 0.29 eV above the valence-band top and 2.65 eV below the conduction-band bottom. That isn't among the levels above, since the state at a charge of +1 misses being stable by 0.03 eV where it comes nearest. In that state, with one unpaired electron and 58% of the atoms' spin on two Se, it has 1 Se at 2.32 Å, 1 Zn at 2.53 Å and 2 Mg at 2.72 to 2.76 Å, and one Se atom has moved 1.2 Å away from it.", "That near the valence-band top, and at so high a charge, (+2/0) may not lie in the gap at all, given the error of the correction for the cell's size. That near the conduction-band bottom, and at so high a charge, (0/−2) may not lie in the gap at all, given the error of the correction for the cell's size. Not every starting structure settled in the search for a distortion that traps a hole at a charge of −2, so a lower state at a charge of −1 may have been missed.", "HSE06 often makes so wide a gap too narrow, by a few tenths of an eV or, in the widest, by over 2 eV, so levels may lie further from one edge or both than is given, and one just inside the true gap may be missed.", "The remaining notes are on the crystal's structure and ground state.", "Another structure of this formula, one from Alexandria in space group Pna2_1, lies 6 meV per atom below the crystal."]}, "run_times": {"this_property": ["Our DFT code, r²SCAN single point, 2 runs (4 atoms): 5 s (96 k-points) and 6 s (392 k-points) on 4 vCPUs (AMD EPYC).", "Our DFT code, r²SCAN single point with band energies, 3 runs (4 atoms): from 4 s (96 k-points, bands at 3 k-points) to 8 s (96 k-points, bands at 78 k-points) on 4 vCPUs (AMD EPYC), summing to 17 s.", "Our DFT code, HSE06 single point with band energies (4 atoms, 108 k-points, bands at 1 k-point): 15 s on 16 vCPUs (AMD EPYC).", "Our DFT code, r²SCAN DFPT Γ-point phonons, permittivity and Born charges with their ground state (4 atoms, 150 k-points, further k-points of its own for the field's response): 31 s on 4 vCPUs (AMD EPYC).", "pydefect, finite-size charge corrections, 56 runs: 1 to 5 s each on 4 vCPUs, summing to 2.0 min.", "Its runs, timed or not, include those on the perfect crystal, and the semilocal search for the defect's structures."]}}